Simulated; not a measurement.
{"formula": "Ca3In2Bi4", "space_group": "Pnnm", "property": "orbital make-up of the electronic states", "method": {"name": "r²SCAN+rVV10, with Löwdin's projections of the states", "program": "our DFT code", "known_error": "In our tests on 61 crystals, our DFT code and VASP agreed within 0.05 eV on a centre and 1 point on a share nine times in ten, but another choice of orbitals often changes a share by 10 to 60% of itself, and typically moves a centre by 0.1 eV, or by 0.3 for an early metal's d and 0.7 for a metal's p."}, "notes": ["Our DFT code projects the states on free atoms' orbitals, made orthogonal by Löwdin's method, and our own script averages over energy, so counts and shares are approximate.", "A shell's centre is the mean energy of the middle 80% of its filled states, over all its element's atoms, and its marks are the means around their 10% and 90% points. Its count includes its share of the bonds, so a formally empty shell has one too.", "Energies are from the Fermi level, and states are counted down to −17 eV. A shell may have gaps between its marks, so its centre is a mean and needn't be a level. Weight in a distant band can pull a mark far out, and the centre too.", "Densities of states are of both spins, and are converged to about 5%, except beside narrow peaks and in dips. Those at the Fermi level are averaged over about 0.1 eV, so beside a steep edge they take in its tail.", "The rest of the states lies in shells that aren't named, such as most elements' outer s, or in no orbital, as between the atoms. Most metals' empty p shells aren't projected on, so their neighbours' counts and shares take in part of that weight.", "The empty d shell of Ca is projected on for the shares, and not for the counts.", "The d shell of Ca is wide enough to take in part of the neighbours' states, so its weight at the Fermi level can be too high.", "These states are calculated without spin–orbit coupling, which would split Bi 6p and In 5p."], "caution": "The crystal's structure or ground state is in some doubt; see the notes after the results.", "structure": {"cell": {"a": 7.034, "b": 17.228, "c": 4.795}, "sites": [["Ca", "2a", 0, 0, 0], ["Ca", "4g", 0.3002, 0.194, 0], ["In", "4g", 0.1459, 0.4101, 0], ["Bi", "4g", 0.2108, 0.824, 0], ["Bi", "4g", 0.2673, 0.5742, 0]], "relaxed_in": "r²SCAN+rVV10", "starting_structure": "a calculated one from the Alexandria database"}, "values": {"filled_shells": {"In 5s": {"electrons_per_atom": 1.2, "centre_eV": -5.96, "lower_mark_eV": -10.1, "upper_mark_eV": -4.1}, "In 5p": {"electrons_per_atom": 1.9, "centre_eV": null, "lower_mark_eV": null, "upper_mark_eV": -1.4}, "Bi 6s": {"electrons_per_atom": 1.7, "centre_eV": -10.99, "lower_mark_eV": -11.6, "upper_mark_eV": -8.0}, "Bi 6p": {"electrons_per_atom": 4.2, "centre_eV": -2.26, "lower_mark_eV": -4.7, "upper_mark_eV": -1.0}}, "states_at_the_fermi_level_per_eV_per_atom": 0.028, "mean_states_per_eV_per_atom_in_ranges_from_the_fermi_level": {"−1.5 to 0 eV": 0.43, "−0.3 to 0 eV": 0.055, "0 to 0.3 eV": 0.047, "0 to 1.5 eV": 0.33}, "shares_at_the_fermi_level_percent": {"Bi 6p": 61, "In 5s": 12, "Ca 3d": 10, "In 5p": 7, "Bi 6s": 4, "the rest": 6}, "states_at_the_fermi_level_per_eV_per_atom_of_its_element": {"Ca 3d": 0.008, "In 5s": 0.015, "In 5p": 0.009, "Bi 6s": 0.002, "Bi 6p": 0.038}}, "ground_state": {"method": "r²SCAN+rVV10", "program": "our DFT code", "energy_above_hull_meV_per_atom": 4, "magnetic_order": "none"}, "notes_on_the_results": {"notes": ["Part of In 5p lies far down, among the s bands, which pull its lower mark down to −11.0 eV, and can pull its centre too, which comes out at −3.97 eV, so neither is given as a value.", "Within 1.5 eV of the Fermi level the density of states, per eV and atom and averaged over about 0.1 eV, is highest (1.10) at −1.35 eV. It stays above half of that from −2.83 to −1.12 eV, which reaches beyond those 1.5 eV. Within 1.5 eV of the Fermi level it is lowest (0.020) at +0.05 eV.", "The remaining notes are on the crystal's structure and ground state.", "The ground state's bands, in r²SCAN+rVV10, touch or overlap only slightly, and that functional can close a real gap.", "Spin–orbit coupling takes the ground state's density of states at the Fermi level from 0.03 to 0.10 per eV per atom."]}, "run_times": {"this_property": ["Our DFT code, r²SCAN+rVV10 single point with density of states, 2 runs (18 atoms, 120 k-points, 560-point k-mesh for the density of states): 78 s to 2.2 min each on 16 vCPUs (AMD EPYC).", "Of these, the runs added for the analysis of the shells (methods run: r²SCAN+rVV10) used 35 vCPU-minutes.", "Of these, the runs added for the analysis of the Fermi level (methods run: r²SCAN+rVV10) used 21 vCPU-minutes.", "A calculation may also rest on runs that weren't added for it."]}}